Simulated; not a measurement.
{"formula": "SrCa3Ni8", "space_group": "R3m", "property": "relaxed structure and formation energy", "method": {"name": "r²SCAN", "program": "dft", "known_error": "On magnetic metals in our tests, it missed measured formation enthalpies by 0.08 eV per atom and volumes by 2% on average. Its competing phases and elements may have used any of our builds. Put on one zero, their energies agreed within 0.13 meV per atom in nine of ten, but about one magnetic run in fifty ended in another state."}, "notes": ["A learned potential took the relaxation's first steps, and DFT finished it. No distortion of lower symmetry was looked for, except any that an order of spins or orbitals brings, so the crystal may be unstable against one.", "The hull is built from a list of measured and predicted phases of these elements, in the same method. Most of those were relaxed by a learned potential and then loosely by DFT, which in a few left the potential's cell as it was.", "In our tests the cohesive energies of 22 transition metals missed by 0.4 eV per atom on average, and a compound carries its elements' errors in proportion.", "The states at the Fermi level are averaged over about 0.1 eV.", "A label such as Ca1 counts that element's sites, in the structure's order.", "Our list of phases has no other structure of this formula, so none was compared."], "caution": "Some of these results are doubtful; see the notes after them.", "structure": {"cell": {"a": 5.075, "c": 24.914}, "sites": [["Sr", "3a", 0, 0, 0], ["Ca", "3a", 0, 0, 0.1258], ["Ca", "3a", 0, 0, 0.4998], ["Ca", "3a", 0, 0, 0.6238], ["Ni", "3a", 0, 0, 0.3117], ["Ni", "3a", 0, 0, 0.8127], ["Ni", "9b", 0.1662, 0.8338, 0.3975], ["Ni", "9b", 0.168, 0.832, 0.8942]], "relaxed_in": "r²SCAN", "before_relaxation": {"source": "a calculated one from the Alexandria database", "space_group": "R3m", "cell": {"a": 5.132, "c": 25.121}, "sites": [["Sr", "3a", 0, 0, 0], ["Ca", "3a", 0, 0, 0.1257], ["Ca", "3a", 0, 0, 0.4997], ["Ca", "3a", 0, 0, 0.6237], ["Ni", "3a", 0, 0, 0.3118], ["Ni", "3a", 0, 0, 0.8127], ["Ni", "9b", 0.1663, 0.8337, 0.3973], ["Ni", "9b", 0.168, 0.832, 0.8943]]}}, "values": {"formation_energy_eV_per_atom": -0.06, "energy_above_hull_meV_per_atom": 47, "cohesive_energy_eV_per_atom": 3.83, "band_gap_eV": 0.0, "states_at_fermi_level_per_eV_per_atom": 0.78, "unenhanced_sommerfeld_coefficient_mJ_per_K2_per_mol_of_atoms": 1.83, "density_g_per_cm3": 6.07, "volume_Å3_per_atom": 15.44, "magnetic_order": "ferromagnetic", "kind_of_order_is_decided_in_this_method": false, "net_moment_μB_per_formula_unit": 1.44, "dimensions_of_bonding": 3, "is_polar": true, "nearest_neighbours_Å": {"Ni–Ni": 2.51, "Ca–Ni": 2.92, "Sr–Ni": 2.98}, "neighbours": {"Sr": "12 Ni (3 at 2.98, 6 at 3.00 and 3 at 3.02 Å) and 4 Ca (3 at 3.12 and 1 at 3.13 Å)", "Ca1": "12 Ni (3 at 2.92 and 9 at 2.97 Å), 3 Ca at 3.10 Å and 1 Sr at 3.13 Å", "Ca2": "12 Ni (3 at 2.94, 6 at 2.96 and 3 at 2.97 Å) and 4 Ca (1 at 3.09 and 3 at 3.10 Å)", "Ca3": "12 Ni (9 at 2.98 and 3 at 3.04 Å), 1 Ca at 3.09 Å and 3 Sr at 3.12 Å", "Ni1": "6 Ni (3 at 2.55 and 3 at 2.59 Å), 3 Ca at 2.98 Å and 3 Sr at 2.98 Å [icosahedron]", "Ni2": "6 Ni at 2.51 Å and 6 Ca at 2.97 Å [icosahedron]", "Ni3": "6 Ni at 2.51 to 2.59 Å, 4 Ca (1 at 2.94, 2 at 2.97 and 1 at 3.04 Å) and 2 Sr at 3.00 Å [icosahedron]", "Ni4": "6 Ni at 2.51 to 2.56 Å, 5 Ca (1 at 2.92, 2 at 2.96 and 2 at 2.98 Å) and 1 Sr at 3.02 Å [icosahedron]"}, "lowest_mixture_of_other_formulas": [{"formula": "Ca5Ni13", "space_group": "R-3m", "share_of_atoms": 0.75, "formation_energy_eV_per_atom": -0.118, "structure_is_from": "our own calculations"}, {"formula": "CaNi3", "space_group": "R-3m", "share_of_atoms": 0.167, "formation_energy_eV_per_atom": -0.115, "structure_is_from": "the Materials Project"}, {"formula": "Sr", "share_of_atoms": 0.083}], "energy_above_that_mixture_meV_per_atom": 47}, "notes_on_the_results": {"notes": ["The formation energy is relative to fcc Sr (ferromagnetic in r²SCAN, unlike the real metal; the moments lower that metal by about 8 meV per Sr atom), fcc Ca and ferromagnetic fcc Ni.", "The relaxed crystal is itself among the listed phases, one from Alexandria.", "The magnetic order is undecided, since the lowest states are too close to rank with confidence. DFT often gives a metal weak moments that the real one lacks, so this one's may not be real."]}, "run_times": {"relaxation_and_ground_state": ["The learned potential PET-OMat, first guess at the structure, which DFT may not use (12 atoms): 10 s on 4 vCPUs (AMD EPYC).", "r²SCAN single point, 11 runs (12 atoms): from 14 s (49 k-points, spin-polarised) to 46 s (256 k-points, spin-polarised, light settings) on 4 vCPUs (AMD EPYC), summing to 6.0 min.", "r²SCAN single point (12 atoms, 500 k-points, spin-polarised): 27 s on 16 vCPUs (AMD EPYC).", "r²SCAN relaxation (12 atoms, 242 k-points, spin-polarised, 4 steps): 17 s on 16 vCPUs (AMD EPYC).", "r²SCAN single point with band energies (12 atoms, 500 k-points, bands at 150 k-points, spin-polarised): 45 s on 16 vCPUs (AMD EPYC).", "Together these used 48 vCPU-minutes."]}}